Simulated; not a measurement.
{"formula": "TiTeS", "space_group": "P2_1/m", "property": "orbital make-up of the electronic states", "method": {"name": "r²SCAN+rVV10, with Löwdin's projections of the states", "program": "our DFT code", "known_error": "In our tests on 61 crystals, our DFT code and VASP agreed within 0.05 eV on a centre and 1 point on a share nine times in ten, but another choice of orbitals often changes a share by 10 to 60% of itself, and typically moves a centre by 0.1 eV, or by 0.3 for an early metal's d and 0.7 for a metal's p."}, "notes": ["Our DFT code projects the states on free atoms' orbitals, made orthogonal by Löwdin's method, and our own script averages over energy, so counts and shares are approximate.", "A shell's centre is the mean energy of the middle 80% of its filled states, over all its element's atoms, and its marks are the means around their 10% and 90% points. Its count includes its share of the bonds, so a formally empty shell has one too.", "Energies are from the Fermi level, and states are counted down to −17 eV. A shell may have gaps between its marks, so its centre is a mean and needn't be a level. Weight in a distant band can pull a mark far out, and the centre too.", "Densities of states are of both spins, and are converged to about 5%, except beside narrow peaks and in dips. Those at the Fermi level are averaged over about 0.1 eV, so beside a steep edge they take in its tail.", "The rest of the states lies in shells that aren't named, such as most elements' outer s, or in no orbital, as between the atoms. Most metals' empty p shells aren't projected on, so their neighbours' counts and shares take in part of that weight.", "These states are calculated without spin–orbit coupling, which would split Te 5p."], "caution": "The crystal's structure or ground state is in some doubt; see the notes after the results.", "values": {"filled_shells": {"Ti 3d": {"electrons_per_atom": 2.7, "centre_eV": -2.97, "lower_mark_eV": null, "upper_mark_eV": -0.9}, "Te 5s": {"electrons_per_atom": 1.8, "centre_eV": -11.02, "lower_mark_eV": -11.6, "upper_mark_eV": -8.3}, "Te 5p": {"electrons_per_atom": 4.3, "centre_eV": -2.51, "lower_mark_eV": -4.7, "upper_mark_eV": -1.0}, "S 3p": {"electrons_per_atom": 4.6, "centre_eV": -3.77, "lower_mark_eV": -5.0, "upper_mark_eV": -1.8}}, "states_at_the_fermi_level_per_eV_per_atom": 0.23, "mean_states_per_eV_per_atom_in_ranges_from_the_fermi_level": {"−1.5 to 0 eV": 0.44, "−0.3 to 0 eV": 0.15, "0 to 0.3 eV": 0.38, "0 to 1.5 eV": 0.93}, "shares_at_the_fermi_level_percent": {"Ti 3d": 77, "Te 5p": 11, "S 3p": 7, "Te 5s": 1, "the rest": 4}, "states_at_the_fermi_level_per_eV_per_atom_of_its_element": {"Ti 3d": 0.53, "Te 5s": 0.005, "Te 5p": 0.077, "S 3p": 0.046}}, "structure": {"cell": {"a": 6.245, "b": 3.563, "c": 6.603, "beta": 96.22}, "sites": [["Ti", "2e", 0.229, 0.25, 0.0037], ["Te", "2e", 0.6098, 0.25, 0.2674], ["S", "2e", 0.8894, 0.25, 0.7933]], "relaxed_in": "r²SCAN+rVV10", "starting_structure": "a calculated one from the Open Quantum Materials Database"}, "ground_state": {"method": "r²SCAN+rVV10", "program": "our DFT code", "energy_above_hull_meV_per_atom": 31, "magnetic_order": "none"}, "notes_on_the_results": {"notes": ["Part of Ti 3d lies far down, among the s bands, which pull its lower mark down to −7.1 eV, so that isn't given as a value.", "Within 1.5 eV of the Fermi level the density of states, per eV and atom and averaged over about 0.1 eV, is highest (2.22) at +1.40 eV. Within 1.5 eV of the Fermi level it is lowest (0.14) at −0.20 eV.", "The remaining notes are on the crystal's structure and ground state.", "Another structure of this formula, one from the Materials Project in space group P3m1, lies 15 meV per atom below the crystal."]}, "run_times": {"this_property": ["Our DFT code, r²SCAN+rVV10 single point with density of states (6 atoms, 360 k-points, 1,980-point k-mesh for the density of states): 31 s on 16 vCPUs (Intel Xeon)."]}}